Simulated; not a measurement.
{"formula": "MgHgSe2", "space_group": "Pmn2_1", "property": "orbital make-up of the electronic states", "method": {"name": "r²SCAN+rVV10, with Löwdin's projections of the states", "program": "our DFT code", "known_error": "In our tests on 61 crystals, our DFT code and VASP agreed within 0.05 eV on a centre and 1 point on a share nine times in ten, but another choice of orbitals often changes a share by 10 to 60% of itself, and typically moves a centre by 0.1 eV, or by 0.3 for an early metal's d and 0.7 for a metal's p."}, "notes": ["Our DFT code projects the states on free atoms' orbitals, made orthogonal by Löwdin's method, and our own script averages over energy, so counts and shares are approximate.", "A shell's centre is the mean energy of the middle 80% of its filled states, over all its element's atoms, and its marks are the means around their 10% and 90% points. Its count includes its share of the bonds, so a formally empty shell has one too.", "Energies are from the valence-band top, and states are counted down to −17 eV. A shell may have gaps between its marks, so its centre is a mean and needn't be a level. Weight in a distant band can pull a mark far out, and the centre too.", "The shares of the highest filled and the lowest empty state are means over any states that are degenerate with them. Those within 0.3 eV can differ, since a flatter band nearby can outweigh that state.", "These states are calculated without spin–orbit coupling, which would split Hg 5d and Se 4p.", "The remaining notes are on the crystal's structure and ground state.", "Without spin–orbit coupling, a narrow gap in r²SCAN+rVV10 of a compound of Sb, Te, Hg or Tl can be too wide as well as too narrow."], "caution": "Some of these results are doubtful; see the notes after them.", "structure": {"cell": {"a": 4.28, "b": 8.49, "c": 6.04}, "sites": [["Mg", "2a", 0, 0.1226, 0], ["Hg", "2a", 0, 0.6329, 0.0058], ["Se", "2a", 0, 0.3696, 0.2439], ["Se", "2a", 0, 0.8865, 0.266]], "relaxed_in": "r²SCAN+rVV10", "starting_structure": "a calculated one from the Alexandria database"}, "values": {"filled_shells": {"Hg 5d": {"electrons_per_atom": 10.0, "centre_eV": -6.35, "lower_mark_eV": -6.7, "upper_mark_eV": -5.1}, "Se 4p": {"electrons_per_atom": 5.2, "centre_eV": -2.18, "lower_mark_eV": -4.9, "upper_mark_eV": -0.8}}, "shares_within_0.3_eV_of_the_valence_band_top_percent": {"Se 4p": 87, "Hg 5d": 10, "the rest": 3}, "shares_within_0.3_eV_of_the_conduction_band_bottom_percent": {"Se 4p": 22, "Hg 5d": 1, "the rest": 77}, "shares_of_the_highest_filled_state_percent": {"Se 4p": 88, "Hg 5d": 10, "the rest": 2}, "shares_of_the_lowest_empty_state_percent": {"Se 4p": 14, "the rest": 86}}, "ground_state": {"method": "r²SCAN+rVV10", "program": "our DFT code", "energy_above_hull_meV_per_atom": 35, "magnetic_order": "none"}, "notes_on_the_results": {"notes": ["At the conduction-band bottom the band is so light that few k-points lie near it, so the shares within 0.3 eV of it may be off by 10 points.", "The rest of the states lies in shells that aren't named, such as most elements' outer s, or in no orbital, as between the atoms. At the conduction-band bottom it is so large that the named shells are a poor description. Most metals' empty p shells aren't projected on, so their neighbours' counts and shares take in part of that weight."]}, "run_times": {"this_property": ["Our DFT code, r²SCAN+rVV10 single point with density of states (8 atoms, 140 k-points, 819-point k-mesh for the density of states): 15 s on 16 vCPUs (AMD EPYC)."]}}